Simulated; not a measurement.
{"formula": "FeTi2O5", "space_group": "Cmcm", "property": "magnetic ordering temperature, exchange couplings and magnons", "method": {"name": "r²SCAN+U (U = 2.5 eV on Fe and 1.4 eV on Ti) fit to collinear orders' energies, with a classical Monte Carlo", "program": "The DFT code and UppASD 6.0.2", "known_error": "On oxides and fluorides with a U it was mostly too low, and came within a quarter of the measured ordering temperature for 7 of 9 in our first test but only 1 of 11 in a second, where it gave 0.1 to 2 times the measured one, and it was far too high for a ferromagnetic iodide."}, "notes": ["These values belong to the calculated collinear order, which may well not be the real one, and another order would have others.", "The couplings are from the energies of collinear orders, with the relaxed crystal held. 14 runs were made, in cells of up to 32 atoms. The k-meshes have 24 to 48 points.", "The model leaves out anisotropy, which can hold a collinear order against a small gain.", "The Curie–Weiss temperature is much rougher than an ordering temperature, and can have the wrong sign where couplings compete.", "A coupling's neighbours are the number of such pairs that an atom of its first site has, on average.", "With the same couplings, quantum spins S would have mean-field and Curie–Weiss temperatures (S + 1)/S times as large as these classical ones.", "With a U the couplings and magnons may still be too strong. Classical spins order too low, which can hide that in the temperature.", "The remaining notes are on the crystal's structure and ground state.", "In our tests on oxides, the gap in r²SCAN with a U missed measured ones by 0.5 eV on average, and was about as often too wide as too narrow.", "r²SCAN+U can choose the wrong magnetic order, or give one to a crystal that really has none."], "caution": "Some of these results are doubtful; see the notes after them.", "values": {"neel_temperature_K": 15, "mean_field_temperature_K": 54, "curie_weiss_temperature_K": -45, "model_keeps_the_order": false, "magnon_bandwidth_meV": null, "mean_spins_with_what_they_induce_μB": {"Fe": 4.0}, "chief_couplings": [{"pair": "Fe–Fe", "distance_Å": 3.74, "neighbours": 2, "spins": "opposed", "J_meV": -6.34}, {"pair": "Fe–Fe", "distance_Å": 5.26, "neighbours": 4, "spins": "half opposed", "J_meV": 0.53}, {"pair": "Fe–Fe", "distance_Å": 5.52, "neighbours": 4, "spins": "half opposed", "J_meV": 0.1}, {"pair": "Fe–Fe", "distance_Å": 6.31, "neighbours": 2, "spins": "opposed", "J_meV": -0.68}, {"pair": "Fe–Fe", "distance_Å": 7.34, "neighbours": 4, "spins": "parallel", "J_meV": -0.02}]}, "structure": {"cell": {"a": 3.739, "b": 9.825, "c": 10.13}, "sites": [["Fe", "4c", 0, 0.1917, 0.25], ["Ti", "8f", 0, 0.1338, 0.5666], ["O", "4c", 0, 0.7939, 0.25], ["O", "8f", 0, 0.0455, 0.1116], ["O", "8f", 0, 0.3137, 0.0583]], "relaxed_in": "r²SCAN+U (U = 2.5 eV on Fe and 1.4 eV on Ti)", "starting_structure": "a calculated one from the Materials Project"}, "measured": ["The measured magnetic order is antiferromagnetic, by magnetisation and heat capacity, on a single crystal, at low temperature (Xu et al., arXiv:2405.19625, 2024).", "The measured Néel temperature is 41.8 K, with Fe and Ti partly mixed on their sites, by muon-spin rotation, on single crystals (Lang et al., arXiv:1906.06219, 2019).", "A real order can be non-collinear, or repeat over a longer distance than any of the few arrangements that are calculated."], "ground_state": {"method": "r²SCAN+U", "program": "dft", "energy_above_hull_meV_per_atom": 2, "magnetic_order": "antiferromagnetic"}, "notes_on_the_results": {"notes": ["They are fitted to E = −Σ J e·e over pairs of unit vectors, so a positive J favours parallel spins. There are 5 couplings, out to 7.3 Å, which take in those of longer bonds. The fit misses the energies by 0.01 meV per spin, where those energies span 15 meV per spin.", "All of one atom's couplings add up to: Fe +13.9 meV. In such a sum each counts as positive where it favours this order. In the model, parallel spins lie 13 meV per spin above this order, with the structure held.", "Cooled in UppASD, the model ends in a spiral or canted state, 0.01 meV per spin below this order. That gain is 0.2% of the cooled state's energy. In that state the Fe–Fe pairs at 5.26 Å that are opposed in this order have a mean cosine of −0.24, and the Fe–Fe pairs at 5.26 Å that are parallel in this order have a mean cosine of +0.31.", "In a classical Monte Carlo (UppASD) the cooled state orders at 15 K, against 54 K in mean field. That state isn't the collinear order that was calculated, but is nearly level with it and has no net moment either, so its temperatures are taken for the crystal's. Its layers or chains are hardly coupled, or their couplings cancel, and a lone layer or chain of such spins never quite orders. So the Monte Carlo's figure is only an estimate: the temperature at which the order spreads across the finite sample that was simulated, or across one of its layers. Whether and where the real crystal orders would depend on its anisotropy and on quantum fluctuations, which are left out."]}, "run_times": {"this_property": ["r²SCAN+U single point, 7 runs (32 atoms, spin-polarised): from 16 s to 43 s (both of those: 36 k-points) on 16 vCPUs, summing to 3.0 min.", "r²SCAN+U single point, 7 runs (spin-polarised): from 28 s (16 atoms, 48 k-points) to 42 s (32 atoms, 24 k-points) on 4 vCPUs (AMD EPYC), summing to 4.1 min.", "UppASD, classical Heisenberg Monte Carlo temperature scan with the model's ground state and spin waves (4 spins and 32 couplings per cell, supercells of some thousands of spins): 79 s on 16 vCPUs (AMD EPYC).", "Together these used 86 vCPU-minutes."]}}